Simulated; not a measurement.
{"formula": "SrCeO3", "space_group": "Pnma", "property": "Bader charges", "method": {"name": "r²SCAN, with Bader's analysis of the density", "program": "our DFT code", "known_error": "In our tests on over 100 crystals, our DFT code's and VASP's mean charges of an element differed by 0.01 e in the median, and by about 0.3 e at most, in perchlorates, where our DFT code's match a calculation with all the electrons."}, "notes": ["A Bader charge is not an oxidation state: in a salt it's usually smaller, and in an alloy it also counts how the atoms share the space.", "Our own script averages the atoms' charges, and gives any maximum of the density on a bond between two like atoms of a non-metal or metalloid to those atoms.", "The remaining notes are on the crystal's structure and ground state.", "The gap in r²SCAN is typically 20 to 30% too narrow, by our tests."], "caution": "The crystal's structure or ground state is in some doubt; see the notes after the results.", "structure": {"cell": {"a": 6.172, "b": 8.599, "c": 6.008}, "sites": [["Sr", "4c", 0.0479, 0.25, 0.4864], ["Ce", "4a", 0, 0, 0], ["O", "4c", 0.4542, 0.25, 0.6083], ["O", "8d", 0.2015, 0.5585, 0.7009]], "relaxed_in": "r²SCAN", "starting_structure": "a calculated one from the Materials Project"}, "values": {"mean_charges_e": {"Sr": 1.61, "Ce": 2.32, "O": -1.31}, "mean_basin_volumes_Å3": {"Sr": 17.2, "Ce": 15.6, "O": 15.6}}, "ground_state": {"method": "r²SCAN", "program": "our DFT code", "energy_above_hull_meV_per_atom": 21, "magnetic_order": "none"}, "notes_on_the_results": {"notes": ["The remaining notes are on the crystal's structure and ground state.", "Learned potentials relaxed some other structures of this formula and put them higher, and DFT didn't calculate them, so one may still be lower."]}, "run_times": {"this_property": ["Our DFT code, r²SCAN single point with Bader charges (20 atoms, 108 k-points): 50 s on 4 vCPUs (AMD EPYC)."]}}